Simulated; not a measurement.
{"formula": "PtCuGa", "space_group": "P3m1", "property": "Bader charges", "method": {"name": "r²SCAN, with Bader's analysis of the density", "program": "our DFT code", "known_error": "In our tests on over 100 crystals, our DFT code's and VASP's mean charges of an element differed by 0.01 e in the median, and by about 0.3 e at most, in perchlorates, where our DFT code's match a calculation with all the electrons."}, "notes": ["A Bader charge is not an oxidation state: in a salt it's usually smaller, and in an alloy it also counts how the atoms share the space.", "Our own script averages the atoms' charges, and gives any maximum of the density on a bond between two like atoms of a non-metal or metalloid to those atoms.", "Electrons between the atoms, as in an electride, count as an atom's unless the density has a maximum there.", "The values leave out spin–orbit coupling."], "values": {"mean_charges_e": {"Pt": -0.79, "Cu": 0.19, "Ga": 0.6}, "mean_basin_volumes_Å3": {"Pt": 18.6, "Cu": 11.3, "Ga": 11.7}}, "structure": {"cell": {"a": 4.156, "c": 2.78}, "sites": [["Pt", "1a", 0, 0, 0], ["Cu", "1b", "1/3", "2/3", 0.4575], ["Ga", "1c", "2/3", "1/3", 0.6966]], "relaxed_in": "r²SCAN", "starting_structure": "a calculated one from the Alexandria database"}, "ground_state": {"method": "r²SCAN", "program": "our DFT code", "energy_above_hull_meV_per_atom": 102, "magnetic_order": "none"}, "run_times": {"this_property": ["Our DFT code, r²SCAN single point with Bader charges (3 atoms, 5,832 k-points): 46 s on 4 vCPUs (Intel Xeon)."]}}